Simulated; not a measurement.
{"formula": "Ge3SiO8", "space_group": "P3_221", "property": "core-level binding energy in X-ray photoemission", "of": {"line": "Ge 3d5/2"}, "method": {"name": "HSE06 without the valence electrons' spin–orbit coupling, with a core electron taken out of one atom in a supercell of 72 atoms, and the valence electrons relaxed (ΔSCF)", "program": "dft", "known_error": "In our tests without moments, this calculation in HSE06 put 15 measured lines of elements past Ti too low by 0.4 to 2.8 eV, so only differences between one element's crystals should be set against measurements."}, "notes": ["The hole leaves the supercell charged. The DFT code adds 0.74 eV for its periodic images, with the electrons' permittivity of 2.8 that it gives in r²SCAN.", "Counted from the valence band's top, an energy tells as much of that top as of the atom's charge, and a spectrum that is counted from the Fermi level would lie higher.", "The sites of Ge are numbered as the structure lists them, and a value without a site is the mean over its atoms.", "The energies are the calculation's own, with no measured line to set their scale. In the supercell, the DFT code's search for a lower state of the electrons was off. Satellites, vibrations and surfaces are left out.", "The remaining notes are on the crystal's structure and ground state.", "The gap in r²SCAN is typically 20 to 30% too narrow, by our tests."], "structure": {"cell": {"a": 9.944, "c": 5.6}, "sites": [["Ge", "3a", 0.2703, 0, "2/3"], ["Ge", "6c", 0.2274, 0.73, 0.0142], ["Si", "3a", 0.7774, 0, "2/3"], ["O", "6c", 0.0523, 0.7101, 0.109], ["O", "6c", 0.0579, 0.1987, 0.0944], ["O", "6c", 0.1476, 0.4494, 0.4339], ["O", "6c", 0.1943, 0.5485, 0.9233]], "relaxed_in": "r²SCAN", "starting_structure": "an ordered model of a disordered alloy, made by putting other elements into a structure from the Materials Project or the Crystallography Open Database and relaxing it with the learned potential PET-OMat"}, "values": {"binding_energy_from_the_valence_band_top_eV": 28.27, "binding_energy_from_the_valence_band_top_by_site_eV": {"Ge1": 28.3, "Ge2": 28.26}, "counted_from": "the valence band's top"}, "ground_state": {"method": "r²SCAN", "program": "dft", "energy_above_hull_meV_per_atom": 51, "magnetic_order": "none"}, "notes_on_the_results": {"notes": ["The same calculation in plain r²SCAN gives a mean of 29.94 eV. Part of that difference is the core's own, and alike in all of the element's crystals."]}, "run_times": {"this_property": ["HSE06 single point (36 atoms, 18 k-points): 37 s on 16 vCPUs (AMD EPYC).", "r²SCAN DFPT permittivity and Born charges with their ground state (36 atoms, 36 k-points, further k-points of its own for the field's response): 46 s on 16 vCPUs (AMD EPYC).", "pydefect, image-charge correction: 2 s on 4 vCPUs (AMD EPYC).", "HSE06 ΔSCF core-level binding energy from a ground state and a spin-polarised core-hole run, 2 runs (72 atoms, 9 k-points): 18 to 40 min each on 32 vCPUs (AMD EPYC).", "r²SCAN single point (36 atoms, 18 k-points): 15 s on 4 vCPUs (AMD EPYC).", "r²SCAN ΔSCF core-level binding energy from a ground state and a spin-polarised core-hole run, 2 runs (72 atoms, 9 k-points): 89 s to 1.7 min each on 16 vCPUs (AMD EPYC).", "Together these used 32 vCPU-hours."]}}